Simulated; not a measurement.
{"formula": "Sc4Zn2Al5", "space_group": "P2/m", "property": "Bader charges", "method": {"name": "r²SCAN, with Bader's analysis of the density", "program": "our DFT code", "known_error": "In our tests on over 100 crystals, our DFT code's and VASP's mean charges of an element differed by 0.01 e in the median, and by about 0.3 e at most, in perchlorates, where our DFT code's match a calculation with all the electrons."}, "notes": ["Sites are numbered by element in the order of the structure's list, and are given only where an element's atoms differ by 0.05 e or more.", "A Bader charge is not an oxidation state: in a salt it's usually smaller, and in an alloy it also counts how the atoms share the space.", "Our own script averages the atoms' charges, and gives any maximum of the density on a bond between two like atoms of a non-metal or metalloid to those atoms.", "Electrons between the atoms, as in an electride, count as an atom's unless the density has a maximum there."], "structure": {"cell": {"a": 7.067, "b": 3.134, "c": 9.185, "beta": 93.9}, "sites": [["Sc", "2m", 0.2203, 0, 0.5567], ["Sc", "2m", 0.3357, 0, 0.1134], ["Zn", "2n", 0.4424, 0.5, 0.3668], ["Al", "1b", 0, 0.5, 0], ["Al", "2n", 0.0684, 0.5, 0.2951], ["Al", "2n", 0.3049, 0.5, 0.8319]], "relaxed_in": "r²SCAN", "starting_structure": "a calculated one from the Alexandria database"}, "values": {"mean_charges_e": {"Sc": 1.38, "Zn": -1.18, "Al": -0.63}, "charges_of_unlike_sites_e": {"Al1": -0.71, "Al2": -0.56, "Al3": -0.65}, "mean_basin_volumes_Å3": {"Sc": 12.2, "Zn": 21.4, "Al": 22.2}}, "ground_state": {"method": "r²SCAN", "program": "our DFT code", "energy_above_hull_meV_per_atom": 91, "magnetic_order": "none"}, "run_times": {"this_property": ["Our DFT code, r²SCAN single point with Bader charges (11 atoms, 440 k-points): 11 s on 16 vCPUs (AMD EPYC)."]}}